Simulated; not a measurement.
{"formula": "YZnIn", "space_group": "Imm2", "property": "electric field gradients and quadrupole couplings", "method": {"name": "r²SCAN", "program": "dft", "known_error": "In our tests on 74 crystals, 83 quadrupole couplings of various elements lay typically 10% from the measured ones, and within 25% four times in five, though small ones can be far off."}, "notes": ["The gradients are for atoms at rest. Vzz is the tensor's principal value of largest size. A coupling is the size of eQVzz/h, for the isotope's tabulated quadrupole moment Q (Stone, IAEA, INDC(NDS)-0833, 2021). A site's number counts its element's sites in the structure's order.", "Spin–orbit coupling is left out, which can move the gradients at and beside In. In our tests it moved some heavy elements' by next to nothing, and Bi's in Bi₂Se₃ by over half."], "caution": "Some of these results are doubtful; see the notes after them.", "values": {"sites": {"Y1": {"Vzz_1e21_V_per_m2": 6.31, "asymmetry": 0.31}, "Y2": {"Vzz_1e21_V_per_m2": 4.1, "asymmetry": 0.44}, "Zn": {"Vzz_1e21_V_per_m2": 2.17, "asymmetry": 0.28, "isotope": "67Zn", "quadrupole_coupling_size_MHz": 6.41, "highest_NQR_line_MHz": 1.89}, "In": {"Vzz_1e21_V_per_m2": 11.1, "asymmetry": 0.09, "Vzz_axis": "along b", "isotope": "115In", "quadrupole_coupling_size_MHz": 207, "highest_NQR_line_MHz": 34.4}}}, "structure": {"cell": {"a": 4.62, "b": 7.274, "c": 8.103}, "sites": [["Y", "2a", 0, 0, 0], ["Y", "2b", 0, 0.5, 0.0152], ["Zn", "4d", 0, 0.2018, 0.6761], ["In", "4d", 0, 0.2249, 0.338]], "relaxed_in": "r²SCAN", "starting_structure": "a calculated one from the Open Quantum Materials Database"}, "ground_state": {"method": "r²SCAN", "program": "dft", "energy_above_hull_meV_per_atom": 44, "magnetic_order": "none"}, "notes_on_the_results": {"notes": ["Among the atoms of In, Vzz lies along 2 different directions.", "By Löwdin's projections, In's p orbital along the axis of Vzz holds 0.82 electrons, and the two across it 1.05 each on average. These counts move charge from anions to cations, so they compare only between sites with like neighbours, and to about 0.03 electron. In our tests such counts followed large changes of a gradient, but not always those of about 10%.", "At Y1, Y2 and Zn, a coarser mesh of k-points may change the gradient by up to a quarter, or by 0.04 × 10²¹ V/m² where it is small.", "The remaining notes are on the crystal's structure and ground state.", "The crystal lies 44 meV per atom above another structure of this formula, one built by analogy with a form of ErZnGa, in space group P6_3mc."]}, "run_times": {"this_property": ["r²SCAN single point with electric field gradients, 2 runs (6 atoms): 16 s (1,440 k-points) and 37 s (2,880 k-points) on 16 vCPUs (Intel Xeon).", "r²SCAN single point (6 atoms, 648 k-points): 47 s on 4 vCPUs (Intel Xeon).", "Together these used 17 vCPU-minutes."]}}